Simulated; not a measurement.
{"subject": "A step of wet etching: the Si–C bond of Si(CH₃)₃–CH₃, attacked in water by HF, with 3 further water molecules", "context": "The cluster is a free molecule that stands for one site of a low-k organosilicate, with no lattice to hold it. The etchant is met in dilute HF. Clusters and etchants are crossed systematically, so this needn't be a workable etch, and one step's rate isn't a film's etch rate.", "cluster_smiles": "C[Si:1](C)(C)[CH3:2]", "etchant_smiles": "[FH:3]", "numbered_atoms": "1 is the centre, 2 leaves it, and 3 or an atom like it attacks. Protons on N, O, S and halogens are free to move, so the names are of the starting forms.", "total_charge": 0, "method": {"search": "A learned potential (OrbMol-v2), with a correction for the solvent that we fitted to DFT, searched at random for the complexes, intermediates and saddles, with protons passing directly or by way of the other molecules. It kept only paths on which the named etchant breaks the named bond, though a water may bind the centre too, and which leave the cluster's other bonds whole. So an attack by another of the molecules, on another bond or on a capping group may be faster. Most of that search ran on a quicker network that we taught to copy the potential, which then refined the lowest. All structures are closed shells, so no path by way of radicals, or of the solid's own electrons and holes, was searched.", "structures_and_vibrations": "B3LYP-D4 in PySCF, in a C-PCM continuum of water with SMD's radii (but at least 2 Å for metals), then converged the lowest candidates, followed each saddle downhill to both its ends by relaxations in short steps, and gave the vibrations, by differences of its forces. Its basis is def2-SVP on H to F, and def2-TZVP on heavier atoms without the main groups' f functions, with diffuse functions on N, chalcogens and halogens. Every structure, vibration and energy here is from DFT or beyond. ", "energies": "Final energies are single points by PySCF, in the def2-TZVPD basis with density fitting, in SMD's continuum of water at 25 °C, with SMD18's radii for Br and I and at least 2 Å for each metal. Elements past Kr have def2's scalar-relativistic core potentials, and there is no other relativity, no spin–orbit coupling and no counterpoise correction. The second continuum is C-PCM, with 1.2 times the van der Waals radii (1.32 Å for H, and at least 2.4 Å for metals) and no surface tensions. The values in a vacuum are on the same structures. There most ions with two or more negative charges don't bind their last electrons, which only the basis holds in. CCSD(T) is a composite estimate of its basis limit in a vacuum, with ωB97M-V's solvation energy added: Hartree–Fock in quadruple zeta, MP2's correlation extrapolated from triple and quadruple zeta (both by PySCF), and Psi4's DLPNO-CCSD(T) less its local MP2 in triple zeta, with its normal cut-offs, but for a tight one on pairs and looser ones on triples. The bases are jun-cc-pV(n+d)Z for H, B to F and Al to Cl, cc-pwCVnZ for the d block, and aug-cc-pwCVnZ less its highest diffuse shell for the heavier p block, with core potentials from Cu on. The d block's outer cores and the heavier p block's d shells are correlated, and other cores are frozen. On 14 small reactions of ours, the local approximation was 0.014 eV (0.6% of their mean size) from canonical CCSD(T) on average, and at most 0.04 eV (3%), and bound every complex a little too weakly.", "charges_and_bond_orders": "Charges, Wiberg's bond orders (both in intrinsic atomic orbitals) and frontier levels are ωB97M-V's in SMD. Atoms are numbered by their lines in that point's own structure, and angles are in degrees.", "free_energies": "A free energy adds to each method's energy the zero-point and thermal terms of a rigid rotor and harmonic oscillator, with Grimme's free-rotor entropy for soft modes, at 1 mol/L. Each state is the lowest arrangement that was found for it, with no symmetry number or entropy of conformers, so values are for one bond. Changes of conformer and of hydrogen bonds, the moves of protons away from an intermediate's centre or within the reactants' and products' complexes, and a metal's uptake of water are all taken to be fast.", "barriers_and_rates": "The barrier is the largest rise in free energy along the path, from the separate reactants, their complex, or any intermediate that is reached before that rise's top. B3LYP-D4, with estimated thermal terms, judges which minima off the path are so reached. But where such a minimum seemed deep enough to raise the barrier, and its way in lay within about 30 kJ/mol of that top, ωB97M-V at 25 °C settles it for all methods. Every method's barrier is along the path that is lowest by ωB97M-V, which needn't be its own lowest. Rates are Eyring's, with no tunnelling or recrossing. The continuum is that of pure water at 25 °C at every temperature, which is a rough stand-in for a hot or concentrated bath, and its own entropy is counted in the energy. Bringing molecules together costs a gas's entropy here, so a barrier from the separate reactants probably grows too fast with temperature, by roughly 15 kJ/mol in 100 K, and these rates give no reliable activation energy."}, "known_errors": "These calculations missed their check against measurements, in every method. On 31 measured rates of molecules in water, ωB97M-V's barriers are 13 kJ/mol (17%) off on average, which is over a hundredfold in rate. It orders 49 of 53 clearly different pairs of molecules' rates rightly, but its differences are about as far off as the measured ones are large. Against 19 etch rates of Si, Ge and their compounds, each taken as one site's barrier, it's 27 kJ/mol (30%) off, and orders only 16 of 21 clear pairs rightly, so it doesn't predict selectivities. Its 22 activation energies are 30 kJ/mol (51%) too low on average. No molecule tested an oxidation, fluoride's attack on Si, or any bond of Si or Ge but Si–O, and nothing tested HfO₂, ZrO₂, a low-k film or any III–V compound but AlN. In our own tests, three new searches in place of the one, with an earlier and less thorough way of following them up, moved 102 barriers by 4 kJ/mol (6%) on average, 13 of them by over 10, and by at most 26. Converging and vibrating the structures again in a triple-zeta basis on every atom moved 21 smaller cases' barriers by 1.2 kJ/mol (1.4%) on average, and by at most 4. The forces leave out the grid's response. Adding it, on a finer grid, moved 34 structures' free energies by 0.3 kJ/mol on average (0.4% of a typical barrier), and by at most 3.", "separate_reactants": {"about": "The zero of every level is the cluster alone at 1 mol/L, and the etchant together with its waters at 1 mol/L, each in the continuum.", "cluster": {"centre": "Si2", "centre's_charge": 1.43, "centre's_neighbours": [{"atoms": "Si2–C5", "group": "CH₃, which leaves", "length_ang": 1.878, "bond_order": 0.85, "charge": -0.89}, {"atoms": "Si2–C1", "group": "CH₃", "length_ang": 1.878, "bond_order": 0.85, "charge": -0.89, "angle_from_the_leaving_atom": 109}, {"atoms": "Si2–C3", "group": "CH₃", "length_ang": 1.878, "bond_order": 0.85, "charge": -0.89, "angle_from_the_leaving_atom": 110}, {"atoms": "Si2–C4", "group": "CH₃", "length_ang": 1.878, "bond_order": 0.85, "charge": -0.89, "angle_from_the_leaving_atom": 109}], "highest_filled_eV": -10.368, "lowest_empty_eV": 1.235}, "etchant_with_its_waters": {"molecules": "HF + 3 H₂O", "highest_filled_eV": -11.694}}, "mechanism": "direct: no adduct of the new group was found to lie on the path", "lowest_path_found": [{"point": "the reactants' complex", "molecules": "SiC₄H₁₂ + HF + 3 H₂O", "free_energy_at_25_C_kJ_per_mol": {"ωB97M-V": 27.2, "PBE0-D3(BJ)": 25.9, "r²SCAN-D4": 26.0, "LC-ωPBE-D3(BJ)": 26.5, "CCSD(T)": 29.6, "ωB97M-V in C-PCM": 36.0}, "energy_without_thermal_terms_by_ωB97M-V_kJ_per_mol": -18.1, "centre": "Si2", "centre's_charge": 1.42, "centre's_neighbours": [{"atoms": "Si2–C5", "group": "CH₃, which leaves", "length_ang": 1.878, "bond_order": 0.85, "charge": -0.89}, {"atoms": "Si2–C1", "group": "CH₃", "length_ang": 1.878, "bond_order": 0.85, "charge": -0.89, "angle_from_the_leaving_atom": 109}, {"atoms": "Si2–C3", "group": "CH₃", "length_ang": 1.878, "bond_order": 0.85, "charge": -0.89, "angle_from_the_leaving_atom": 110}, {"atoms": "Si2–C4", "group": "CH₃", "length_ang": 1.878, "bond_order": 0.84, "charge": -0.89, "angle_from_the_leaving_atom": 109}], "imaginary_modes_counted_as_real_per_cm": ["22i"]}, {"point": "saddle 1", "what": "Between the two ends of its descents, H26 moves from F6 to C5.", "unstable_mode_per_cm": "489i", "that_mode_mostly_changes": ["F6–H26", "C5–H26"], "free_energy_at_25_C_kJ_per_mol": {"ωB97M-V": 161.2, "PBE0-D3(BJ)": 158.9, "r²SCAN-D4": 150.2, "LC-ωPBE-D3(BJ)": 160.2, "CCSD(T)": 173.4, "ωB97M-V in C-PCM": 176.7}, "energy_without_thermal_terms_by_ωB97M-V_kJ_per_mol": 119.5, "centre": "Si2", "centre's_charge": 1.5, "centre's_neighbours": [{"atoms": "Si2–C5", "group": "CH₄, which leaves", "length_ang": 2.066, "bond_order": 0.45, "charge": -0.85}, {"atoms": "Si2–C1", "group": "CH₃", "length_ang": 1.858, "bond_order": 0.88, "charge": -0.88, "angle_from_the_leaving_atom": 98}, {"atoms": "Si2–C3", "group": "CH₃", "length_ang": 1.852, "bond_order": 0.89, "charge": -0.89, "angle_from_the_leaving_atom": 109}, {"atoms": "Si2–C4", "group": "CH₃", "length_ang": 1.853, "bond_order": 0.89, "charge": -0.89, "angle_from_the_leaving_atom": 110}], "other_changing_bonds": [{"atoms": "C5–H26", "length_ang": 1.237, "bond_order": 0.56}, {"atoms": "F6–H26", "length_ang": 1.41, "bond_order": 0.2}]}, {"point": "intermediate 1", "what": "an intermediate with the bond whole", "molecules": "SiC₄H₁₃⁺ + F⁻ + 3 H₂O", "free_energy_at_25_C_kJ_per_mol": {"ωB97M-V": 143.8, "PBE0-D3(BJ)": 152.5, "r²SCAN-D4": 142.8, "LC-ωPBE-D3(BJ)": 150.4, "CCSD(T)": 157.8, "ωB97M-V in C-PCM": 168.9}, "energy_without_thermal_terms_by_ωB97M-V_kJ_per_mol": 112.6, "centre": "Si2", "centre's_charge": 1.56, "centre's_neighbours": [{"atoms": "Si2–C5", "group": "CH₄, which leaves", "length_ang": 2.499, "bond_order": 0.17, "charge": -0.67}, {"atoms": "Si2–C1", "group": "CH₃", "length_ang": 1.834, "bond_order": 0.93, "charge": -0.89, "angle_from_the_leaving_atom": 103}, {"atoms": "Si2–C3", "group": "CH₃", "length_ang": 1.836, "bond_order": 0.93, "charge": -0.89, "angle_from_the_leaving_atom": 91}, {"atoms": "Si2–C4", "group": "CH₃", "length_ang": 1.833, "bond_order": 0.94, "charge": -0.89, "angle_from_the_leaving_atom": 103}], "imaginary_modes_counted_as_real_per_cm": ["53i"]}, {"point": "saddle 2", "what": "Between the two ends of its descents, Si2–F6 forms and Si2–C5 breaks.", "unstable_mode_per_cm": "100i", "that_mode_mostly_changes": ["Si2–F6", "Si2–C5"], "free_energy_at_25_C_kJ_per_mol": {"ωB97M-V": 150.9, "PBE0-D3(BJ)": 161.6, "r²SCAN-D4": 150.5, "LC-ωPBE-D3(BJ)": 160.5, "CCSD(T)": 164.8, "ωB97M-V in C-PCM": 173.1}, "energy_without_thermal_terms_by_ωB97M-V_kJ_per_mol": 117.3, "centre": "Si2", "centre's_charge": 1.57, "centre's_neighbours": [{"atoms": "Si2–C5", "group": "CH₄, which leaves", "length_ang": 2.699, "bond_order": 0.12, "charge": -0.63}, {"atoms": "Si2–C1", "group": "CH₃", "length_ang": 1.834, "bond_order": 0.94, "charge": -0.88, "angle_from_the_leaving_atom": 107}, {"atoms": "Si2–C3", "group": "CH₃", "length_ang": 1.835, "bond_order": 0.94, "charge": -0.88, "angle_from_the_leaving_atom": 107}, {"atoms": "Si2–C4", "group": "CH₃", "length_ang": 1.84, "bond_order": 0.92, "charge": -0.89, "angle_from_the_leaving_atom": 83}, {"atoms": "Si2–F6", "group": "F", "length_ang": 2.795, "bond_order": 0.05, "charge": -0.67, "hydrogen_bonds_accepted": 3, "angle_from_the_leaving_atom": 68}]}, {"point": "the products' complex", "molecules": "SiC₃H₉F + CH₄ + 3 H₂O", "free_energy_at_25_C_kJ_per_mol": {"ωB97M-V": -92.0, "PBE0-D3(BJ)": -79.6, "r²SCAN-D4": -89.2, "LC-ωPBE-D3(BJ)": -84.3, "CCSD(T)": -92.8, "ωB97M-V in C-PCM": -82.5}, "energy_without_thermal_terms_by_ωB97M-V_kJ_per_mol": -127.5, "centre": "Si2", "centre's_charge": 1.64, "centre's_neighbours": [{"atoms": "Si2–C5", "group": "CH₄, which leaves", "length_ang": 4.298, "bond_order": 0, "charge": -0.67}, {"atoms": "Si2–C1", "group": "CH₃", "length_ang": 1.854, "bond_order": 0.85, "charge": -0.92}, {"atoms": "Si2–C3", "group": "CH₃", "length_ang": 1.855, "bond_order": 0.85, "charge": -0.92}, {"atoms": "Si2–C4", "group": "CH₃", "length_ang": 1.855, "bond_order": 0.85, "charge": -0.92}, {"atoms": "Si2–F6", "group": "F", "length_ang": 1.673, "bond_order": 0.57, "charge": -0.57, "hydrogen_bonds_accepted": 2}]}], "barrier": {"at_25_C_kJ_per_mol": {"ωB97M-V": 161.2, "PBE0-D3(BJ)": 161.6, "r²SCAN-D4": 150.5, "LC-ωPBE-D3(BJ)": 160.5, "CCSD(T)": 173.4, "ωB97M-V in C-PCM": 176.7}, "range_over_the_methods_kJ_per_mol": 26.2, "that_range_as_percent_of_ωB97M-V's_barrier": 16, "by_ωB97M-V_it_runs": "from the separate reactants to saddle 1", "its_parts_by_ωB97M-V_kJ_per_mol": {"energy_in_a_vacuum": 197.9, "the_continuum": -78.4, "zero_point_energy": -3.3, "thermal_enthalpy": 3.4, "minus_T_times_entropy": 41.5}, "the_same_rise_by_the_structures'_B3LYP-D4_kJ_per_mol": 163.6}, "rates": [{"celsius": 25, "barrier_by_ωB97M-V_kJ_per_mol": 161.2, "log10_of_the_rate_per_second_with_1_mol_per_L_of_etchant": {"ωB97M-V": -15.4, "PBE0-D3(BJ)": -15.5, "r²SCAN-D4": -13.6, "LC-ωPBE-D3(BJ)": -15.3, "CCSD(T)": -17.6, "ωB97M-V in C-PCM": -18.2}, "log10_of_the_dilute_rate_constant_from_the_separate_reactants_by_ωB97M-V_L_per_mol_s": -15.4}, {"celsius": 80, "barrier_by_ωB97M-V_kJ_per_mol": 169.7, "log10_of_the_rate_per_second_with_1_mol_per_L_of_etchant": {"ωB97M-V": -12.2, "PBE0-D3(BJ)": -12.0, "r²SCAN-D4": -10.6, "LC-ωPBE-D3(BJ)": -12.1, "CCSD(T)": -14.0, "ωB97M-V in C-PCM": -14.5}}], "net_reaction": {"about": "That bond's reaction with the neutral reagent, between separate molecules in the continuum with no explicit water, each at 1 mol/L but for water, which is pure. Against eight measured equilibria, ωB97M-V's net reactions are 28 kJ/mol (109%) too favourable for the four in which HF replaces a borate's OH, and 6 (47%) off on average for the rest. Against the NBS tables (Wagman et al., J. Phys. Chem. Ref. Data 11, Suppl. 2, 1982), ωB97M-V in SMD hydrates a lone HF 14 kJ/mol (43%) too weakly, and a water 4 kJ/mol (16%) too strongly, which by itself makes the side with HF too high.", "smiles": "C[Si](C)(C)C + F >> C + C[Si](C)(C)F", "free_energy_at_25_C_kJ_per_mol": {"ωB97M-V": -144.8, "PBE0-D3(BJ)": -136.2, "r²SCAN-D4": -149.8, "LC-ωPBE-D3(BJ)": -139.0, "CCSD(T)": -142.3, "ωB97M-V in C-PCM": -148.1}, "energy_without_thermal_terms_by_ωB97M-V_kJ_per_mol": -142.5}, "other_saddles_or_held_points": {"about": "These are the structures' own B3LYP-D4 energies, with no thermal terms, above the reactants' complex. None is on the paths above.", "list": [{"between": ["the products' complex", "an intermediate with the bond broken and nothing in its place"], "is_a_saddle": false, "energy_kJ_per_mol": 121.6, "changing_bonds_ang": ["Si–F 3.68"]}, {"between": ["the reactants' complex", "an intermediate with the bond broken and nothing in its place"], "is_a_saddle": true, "energy_kJ_per_mol": 160.4, "changing_bonds_ang": ["Si–C 2.03", "C–H 1.29", "F–H 1.33", "O–H 1.07", "O–H 1.42"]}]}, "starts_in_the_search": 9184, "series": ["Si–CH₃, with OH or CH₃ on the centre, in which what changes is the number of CH₃ groups on the centre", "Si(CH₃)₃–CH₃ with each etchant"], "structures_ang": {"the separate cluster": ["C 1.409 -1.041 0.678", "Si -0.001 -0.001 0.001", "C -1.570 -1.031 -0.063", "C 0.432 0.585 -1.730", "C -0.271 1.486 1.117", "H 1.181 -1.404 1.695", "H 1.596 -1.921 0.039", "H 2.342 -0.455 0.729", "H -1.852 -1.390 0.941", "H -1.439 -1.913 -0.713", "H -2.413 -0.441 -0.460", "H 0.614 -0.270 -2.403", "H -0.386 1.187 -2.162", "H 1.342 1.208 -1.723", "H 0.635 2.114 1.165", "H -1.098 2.114 0.747", "H -0.519 1.171 2.144"], "the reactants' complex": ["C -1.601 1.114 -0.852", "Si -0.184 0.142 -1.610", "C 1.287 1.285 -1.852", "C 0.306 -1.265 -0.468", "C -0.721 -0.556 -3.268", "F 2.353 -0.153 2.836", "O -1.431 -0.016 2.549", "O 0.317 -2.026 3.269", "O 0.728 1.541 2.268", "H -1.956 1.898 -1.541", "H -1.287 1.604 0.084", "H -2.456 0.456 -0.619", "H 2.144 0.747 -2.289", "H 1.034 2.123 -2.524", "H 1.614 1.714 -0.889", "H 0.688 -0.880 0.491", "H -0.554 -1.921 -0.250", "H 1.098 -1.884 -0.923", "H -1.017 0.250 -3.961", "H -1.584 -1.234 -3.152", "H 0.095 -1.127 -3.742", "H 1.696 0.586 2.570", "H -0.906 -0.823 2.772", "H -1.852 -0.211 1.698", "H 1.126 -1.496 3.118", "H 0.375 -2.754 2.630", "H 0.826 1.843 1.350", "H -0.139 1.044 2.303"], "saddle 1": ["C 1.439 -1.503 2.409", "Si 0.427 -0.491 1.224", "C -0.676 0.702 2.113", "C 1.482 0.226 -0.120", "C -0.737 -2.015 0.455", "F -1.564 0.043 -0.946", "O -0.305 -0.371 -3.235", "O -1.349 2.666 -1.006", "O 0.145 2.422 -3.394", "H 0.808 -2.001 3.161", "H 2.039 -2.263 1.885", "H 2.130 -0.822 2.935", "H -1.325 0.174 2.830", "H -1.301 1.288 1.426", "H -0.038 1.399 2.683", "H 1.913 -0.569 -0.749", "H 0.929 0.927 -0.759", "H 2.316 0.768 0.358", "H -1.552 -2.346 -0.218", "H 0.132 -2.609 0.140", "H -1.102 -2.286 1.456", "H -0.340 2.632 -2.565", "H 0.516 -0.834 -3.009", "H -0.820 2.940 -0.242", "H -1.434 1.682 -0.914", "H -1.024 -0.947 -0.101", "H 0.069 1.445 -3.447", "H -0.778 -0.259 -2.371"], "intermediate 1": ["C -0.537 1.654 -1.057", "Si 0.953 0.606 -0.847", "C 2.568 1.478 -0.896", "C 0.944 -1.127 -1.443", "C 1.123 0.346 1.633", "F -1.611 -0.985 0.730", "O -2.769 -1.418 -1.545", "O -2.362 1.133 2.029", "O -0.144 -2.920 1.644", "H -0.518 2.509 -0.363", "H -0.505 2.052 -2.088", "H -1.463 1.080 -0.924", "H 2.548 2.418 -0.325", "H 3.393 0.840 -0.546", "H 2.750 1.724 -1.959", "H 0.001 -1.635 -1.202", "H 1.795 -1.691 -1.034", "H 1.055 -1.085 -2.543", "H 1.232 1.435 1.690", "H 0.698 -0.023 2.579", "H 2.076 -0.163 1.449", "H -0.731 -2.193 1.294", "H -3.718 -1.318 -1.382", "H -1.945 1.876 1.568", "H -2.067 0.327 1.521", "H 0.292 0.013 0.955", "H -2.337 -1.245 -0.662", "H -0.723 -3.691 1.722"], "saddle 2": ["C -0.179 -0.942 1.859", "Si 0.019 -1.285 0.068", "C 1.580 -1.030 -0.862", "C -0.964 -2.725 -0.523", "C -1.904 0.116 -1.207", "F 0.439 1.472 0.246", "O -1.593 2.525 1.499", "O 2.622 1.657 1.656", "O 0.774 2.397 -2.170", "H -0.120 -1.914 2.381", "H -1.175 -0.517 2.059", "H 0.592 -0.263 2.241", "H 2.273 -0.360 -0.338", "H 2.042 -2.024 -0.995", "H 1.368 -0.624 -1.863", "H -1.981 -2.743 -0.107", "H -1.002 -2.790 -1.620", "H -0.424 -3.615 -0.146", "H -2.212 1.145 -1.442", "H -0.968 0.317 -0.624", "H -2.665 -0.381 -0.595", "H 0.673 2.053 -1.242", "H -1.256 2.847 2.348", "H -0.801 2.134 1.042", "H 3.055 0.794 1.594", "H 1.793 1.561 1.113", "H 1.710 2.636 -2.244", "H -1.697 -0.441 -2.128"], "the products' complex": ["C 0.881 -1.989 1.165", "Si 1.354 -0.197 1.196", "C 2.253 0.355 -0.329", "C 2.204 0.308 2.765", "C -0.844 -0.901 -2.430", "F -0.092 0.644 1.183", "O -2.836 -0.372 1.025", "O -3.450 1.258 -1.179", "O -0.951 2.417 -0.892", "H 0.270 -2.255 2.043", "H 0.312 -2.231 0.254", "H 1.789 -2.615 1.178", "H 3.231 -0.152 -0.391", "H 1.682 0.109 -1.238", "H 2.433 1.442 -0.312", "H 1.601 0.043 3.648", "H 3.175 -0.210 2.847", "H 2.395 1.393 2.783", "H -1.823 -1.046 -2.911", "H -0.420 0.061 -2.747", "H -0.165 -1.716 -2.720", "H -3.110 0.159 0.243", "H -1.911 -0.114 1.165", "H -0.595 1.850 -0.184", "H -0.970 -0.899 -1.338", "H -3.458 0.732 -1.993", "H -0.387 2.228 -1.657", "H -2.566 1.699 -1.172"]}, "run_times": ["search by a learned potential (OrbMol-v2) plus a model of solvation (28 atoms): 965 s on 32 vCPUs (AMD EPYC).", "convergence of saddles, with the descents to their ends, by B3LYP-D4 in C-PCM water, in PySCF, 5 runs (28 atoms): 582 to 1,083 s each on 8 vCPUs (AMD EPYC).", "relaxation of the lowest candidates by B3LYP-D4 in C-PCM water, in PySCF, 3 runs (28 atoms): 370 to 482 s each on 8 vCPUs (AMD EPYC).", "vibrations by B3LYP-D4 in C-PCM water, in PySCF, 5 runs (28 atoms): 589 to 796 s each on 16 vCPUs (AMD EPYC, Intel Xeon).", "def2-TZVPD single points in PySCF, in four functionals in SMD water, and in ωB97M-V also in C-PCM and a vacuum, 13 runs (2 to 28 atoms): 11 to 1,149 s each on 4 vCPUs (AMD EPYC, Intel Xeon).", "search by a learned potential (OrbMol-v2) plus a model of solvation, 3 runs (11 to 17 atoms): 16 to 238 s each on 16 vCPUs (AMD EPYC, Intel Xeon).", "relaxation of the lowest candidates by B3LYP-D4 in C-PCM water, in PySCF, 5 runs (2 to 17 atoms): 12 to 117 s each on 4 vCPUs (AMD EPYC).", "vibrations by B3LYP-D4 in C-PCM water, in PySCF, 5 runs (2 to 17 atoms): 7 to 288 s each on 4 vCPUs (AMD EPYC).", "search by a learned potential (OrbMol-v2) plus a model of solvation, 2 runs (2 to 5 atoms): 11 to 12 s each on 4 vCPUs (AMD EPYC)."]}